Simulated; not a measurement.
{"formula": "Ba2AuGa", "space_group": "P2_1/m", "property": "optical response and colour of a metal", "method": {"name": "r²SCAN", "program": "dft", "known_error": "In our tests on 21 metals, its reflectance near 633 nm missed the measured one by 4 percentage points in the median, but by 19 to 28 in copper, TiN and AuAl₂, and in an earlier test by 38 in VN."}, "notes": ["The spectrum is that of independent particles, without local fields or spin–orbit coupling. The free electrons' damping isn't calculated, but taken as 0.1 eV. The transitions between bands are smeared by 0.1 eV, and their lifetimes, which would smooth peaks and dips, are left out.", "A reflectance is a flat surface's at normal incidence, and the colour is that of its mirror reflection in daylight. They and ε are means over polarisations. The film is free-standing and has that mean ε, and the sunlight is AM1.5G. The sphere is far smaller than the wavelength, and a value for a range is a mean over photon energy.", "r²SCAN puts the filled d bands of Au too high, so any transitions from them begin too low, in a true metal by some tenths of an eV.", "The lowest plasmon is taken as the first energy at which ε₁ rises through zero with an ε₂ under 2, or under 5 if that zero is sharp. The strongest peak of energy loss can lie far higher. Over 8 eV ε₁ often grazes zero, so the plasmon can be many eV wide, and another zero could have counted. Its energy hasn't been tested against measurement."], "values": {"unscreened_plasma_energy_of_free_electrons_eV": 1.86, "least_unscreened_plasma_energy_over_polarisations_eV": 1.15, "polarisation_of_plasmon_and_onset": "in the direction in which the crystal conducts best", "lowest_plasmon_eV": 8.27, "interband_onset_eV": null, "reflectance_percent": {"450 nm": 42, "550 nm": 47, "633 nm": 51, "650 nm": 52}, "permittivity_at_633_nm": {"ε1": -1.9, "ε2": 13}, "interband_ε2": {"0.5 eV": 52, "0.75 eV": 37, "1 eV": 21, "1.25 eV": 19, "1.5 eV": 18, "2 eV": 12, "3 eV": 6.2, "5 eV": 5.6}, "plasmonic_quality_−ε1/ε2_at_633_nm": 0.15, "colour_CIELAB": {"L*": 75, "a*": 0, "b*": 6, "C*": 6}, "sunlight_absorbed_by_an_opaque_piece_percent": 48, "daylight_through_a_10_nm_film_percent": 38, "width_of_hyperbolic_range_eV": 0.0, "absorption_of_a_small_sphere_in_water_um2_per_um3": {"400 to 700 nm": 28, "700 to 1350 nm": 7.3}, "mean_interband_ε2_from_800_to_2500_nm": 28}, "structure": {"cell": {"a": 6.195, "b": 4.8, "c": 9.462, "beta": 102.16}, "sites": [["Ba", "2e", 0.2201, 0.25, 0.4224], ["Ba", "2e", 0.7207, 0.25, 0.9328], ["Au", "2e", 0.6721, 0.25, 0.2769], ["Ga", "2e", 0.1803, 0.25, 0.7703]], "relaxed_in": "r²SCAN", "starting_structure": "a calculated one from the Alexandria database"}, "ground_state": {"method": "r²SCAN", "program": "dft", "energy_above_hull_meV_per_atom": 43, "magnetic_order": "none"}, "notes_on_the_results": {"notes": ["The free electrons' plasma energy is 1.86 eV (2.6 along b, 1.4 at 51° from a and 1.2 at 39° from c). The plasmon is given for light polarised in the direction in which the crystal conducts best. That polarisation's ε₁ first rises through zero at 2.82 eV, but with an ε₂ of 8.4 that is too damped to count as a plasmon. The lowest zero that is sharp, or has little loss, is the plasmon at 8.27 eV.", "Up to 8 eV, the mean ε₂ of the transitions between bands has a local peak of 7.7 at 3.9 eV. For light polarised in the direction in which the crystal conducts best, the ε₂ of the transitions between bands is already over 1 at 0.3 eV, the lowest energy that is looked at, so no onset is given. A clear window, in which it stays under 1 just above the plasmon, is looked for only where the plasmon lies under 5 eV.", "At 633 nm, by axis, ε is −4.3 + 9.7i along b, −3.3 + 11i at 44° from c and 1.8 + 17i at 32° from a. Depending on the polarisation, the reflectance runs from 50 to 53%, a contrast of 4 points by the unrounded values.", "Between 0.5 and 5 eV, a small sphere of it in water absorbs with its most prominent peak at 4.33 eV, where its cross-section for each volume is 86 μm² per μm³ and ε is −2.9 + 3.4i for the polarisation that absorbs most. The sphere's plasmon needs ε₁ near −3.5 and a small ε₂.", "From 2.69 eV to 4.92 eV, ε₁ is negative for one polarisation and positive for another, and that is the widest of several such stretches. But to count as hyperbolic it has to be larger in size than ε₂ in both, and no such range is 0.05 eV wide. Within that stretch it comes nearest at 3.92 eV, where ε is −2.7 + 5.9i along b and 4.2 + 7.0i at 33° from c."]}, "run_times": {"this_property": ["r²SCAN single point with independent-particle optics (8 atoms, 240 k-points, 120-point k-mesh for the optics, 147 bands, k·p interpolation between the k-points): 3.1 min on 4 vCPUs (Intel Xeon)."]}}